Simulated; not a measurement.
{"formula": "CuIn2PSe2", "space_group": "I-4m2", "property": "dielectric response", "method": {"name": "r²SCAN perturbation theory for the field, and r²SCAN+rVV10 finite displacements for the vibrations, at 0 K", "program": "dft", "known_error": "In our tests against measurements, in r²SCAN, electronic permittivities were typically 5% off (81 crystals)."}, "notes": ["The remaining notes are on the crystal's structure and ground state.", "r²SCAN+rVV10 puts Cu's and Ag's filled d levels too high, so such a compound's gap is typically 0.6 to 1.1 eV too narrow, and can close."], "caution": "Some of these results are doubtful; see the notes after them.", "values": {"static_permittivity": null, "electronic_permittivity": null, "ionic_permittivity": null, "refractive_index": null, "principal_refractive_indices": null, "birefringence": null, "reflectance_below_the_gap": null, "electronic_polarisability_Å3_per_formula_unit": null, "static_permittivity_tensor": null, "electronic_permittivity_tensor": null, "born_charges_e": null, "infrared_active_frequencies_cm-1": null, "permittivity_that_each_adds": null, "other_optical_frequencies_cm-1": null, "highest_polar_longitudinal_frequency_cm-1": null}, "structure": {"cell": {"a": 4.131, "c": 17.335}, "sites": [["Cu", "2a", 0, 0, 0], ["In", "4e", 0, 0, 0.3352], ["P", "2c", 0, 0.5, 0.25], ["Se", "4f", 0, 0.5, 0.5722]], "relaxed_in": "r²SCAN+rVV10", "starting_structure": "a calculated one, made by putting other elements into a structure from the Materials Project or the Crystallography Open Database and relaxing it with the learned potential PET-OMat"}, "ground_state": {"method": "r²SCAN+rVV10", "program": "dft", "energy_above_hull_meV_per_atom": 12, "magnetic_order": "none"}, "notes_on_the_results": {"notes": ["The numbers that follow are only as calculated, and are too unsure to count as results. In r²SCAN+rVV10 the least direct gap is only 0.12 eV, under our limit of 0.3 eV, below which the response to a field may not be converged.", "Electronic permittivity ε∞, with the ions held: 11.80 in the plane of a and b and 12.28 along c, with a mean of 11.96. Well below the gap and above the vibrations, the mean gives a refractive index of 3.458, and the birefringence is 0.068, with the higher index for a field along c. The least direct gap is only 0.12 eV in r²SCAN, whose gaps are usually too narrow, so the electronic permittivity and the figures that follow from it may be too large. In our tests r²SCAN's ε∞ was 7% above measurement in GaAs, but 29% in Cu₂O, whose band edge has d states.", "Born charges in e, as means over directions: Cu +1.14, In +2.71, P −2.63, Se −1.97 (principal values −2.80, −1.80 and −1.30).", "Static permittivity, with the ions free and the cell held: 15.0 in the plane of a and b and 14.6 along c, with a mean of 14.8. Of the 2.89 that the ions add to the mean permittivity, 0.85 comes from the vibration at 181 cm⁻¹ (kinetic energy 53% Se and 42% Cu), 0.61 from that at 200 cm⁻¹ (67% Se and 29% In) and 0.60 from that at 314 cm⁻¹ (84% P and 16% In). The polar vibrations' mean frequency, weighted by what each adds and taken over inverse squares, is 212 cm⁻¹. That leaves out those under 181 cm⁻¹, which together add only 0.09.", "Optical vibrations at Γ, without the longitudinal shift, in cm⁻¹: 48* (×2), 59* (×2), 126*, 128, 181* (×2), 188*, 200* (×2), 223, 314* (×2), 319*. Those marked * are infrared-active. The lowest optical vibration's kinetic energy is 36% Cu, 33% In and 26% Se, and the highest one's 88% P and 12% In. With the field that a long polar wave brings, the highest frequency in any direction is 332 cm⁻¹."]}, "run_times": {"this_property": ["r²SCAN+rVV10 finite-difference Γ-point phonons with their ground state (6 atoms, 243 k-points): 38 s on 16 vCPUs (AMD EPYC).", "r²SCAN DFPT permittivity and Born charges with their ground state (6 atoms, 243 k-points, 6,561-point k-mesh for the density and further k-points of its own for the field's response): 49 s on 16 vCPUs (AMD EPYC).", "Together these used 23 vCPU-minutes."]}}